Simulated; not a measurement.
{"what": "Modifying a surface, as before an etch: added HBr, on a rearranged form of bare monoclinic HfO₂(001)", "coverage": "9 HBr molecules in the cell, which is 8.5 per nm², or 9/4 for each (1×1) cell of the unreconstructed face", "series": "The coverage changes, through 1, 3, 6, 9 and 12 in the cell.", "method": "Plane-wave PAW DFT in our DFT code, with a smooth cutoff centred on 570 eV, a Γ-centred 2×2 mesh, a dipole correction, and Gaussian smearing of 0.02 eV, extrapolated to zero. Slabs and gases were relaxed in r²SCAN+rVV10. RPBE, rev-vdW-DF2 and HSE06 are single points on the r²SCAN+rVV10 structures and lattice, and of those only rev-vdW-DF2 has dispersion. The cell keeps the untreated lattice, so a modified layer can be strained. Energies have no zero-point, thermal or spin–orbit terms, and none is a barrier. Each slab's energy had a search for lower electronic states, spin-polarised ones included (a lighter one in HSE06). Each gas is the lowest of a few shapes, in each functional's own lowest spin, which needn't be the measured ground state.", "starting_surface": "Hf₃₂O₆₄, over 105.5 Å². The slab was cut from the bulk crystal, with 4 trilayers, of which the lowest is held. Its back is bare and relaxed. All that, and any count in its name, describes the surface as it was first made. A further search with nothing added, on learned potentials and then in DFT, found a rearranged form, which is the start here. Its energy against the first, in eV a cell, is -0.35 in r²SCAN+rVV10, -0.07 in RPBE and -0.15 in rev-vdW-DF2. Back bonds broken: 2 Hf–O. New ones: 2 Hf–O. A real surface needn't have this form.", "search": "Basin hopping with short anneals, on the learned potentials PET-MAD-XS and PET-MAD-S (1.6), which have no spin, tried 11,458 structures, with the added atoms on the surface, in its bonds and beneath it. From the lowest, 200 more were tried on another learned potential. The lowest from a search that began on the surface as it was first made was a start and a candidate too. The lowest structures on like materials, at a neighbouring coverage (after a further search) and with other added elements were also tried here, first on a learned potential. The structure shown was missed by this coverage's own search, and made from the lowest on a material with other elements of the same groups. The surface's own atoms could move, but none was added or lost. A structure didn't count if a molecule had come off (but for a hydride that hydrogen bonds hold), if two like added atoms had bonded, if one lay among the held atoms, or if it stood over 6 Å above the starting top. DFT calculated 27 of them and relaxed 23, with PET-MAD-S choosing the optimiser's steps. The lowest in this cell needn't be the real surface's form, nor one that it can reach.", "known_errors": "This surface's values haven't been checked against measurements. On elemental metals, r²SCAN+rVV10 overbound 14 measured adatoms by a mean 12% of their bonds (0.41 eV), and RPBE erred by 5%. Against nine measured enthalpies of reactions among main-group gases, the bare electronic energies were off by a mean 2% (0.16 eV) in r²SCAN+rVV10, 8% in RPBE, 5% in rev-vdW-DF2 and 2% in HSE06. Against four of tungsten's fluorides, which also lack spin–orbit coupling, r²SCAN+rVV10 overbound by a mean 7% (0.9 eV). Removal energies haven't been checked against measurements, and aren't etch rates. They can jump by several eV between coverages, with how well the hole heals. Of about 1,600 whose remaining atoms another calculation also reached, a fifth were over 10% lower with the rest in its lowest known form. RPBE's removal energies can be far below the others'. In one test each on Si, TiN and HfO₂, relaxing the slabs in RPBE at its own volume raised them by 1, 5 and 19% (up to 0.65 eV), which closed under a fifth of that difference. A second search, twice as hard and from another seed, ended over 0.05 eV a cell above or below the first in 3 of 78 plain overlayers, and in 33 of 76 rebuilt layers. Those 33 differed by a median 3% of the mean reaction energy (0.04 eV), and four by over 10%. On the same structures and one k-point, VASP differed from our DFT code by a mean 0.7% in both 173 reaction energies (0.01 eV) and 100 removal energies (0.03 eV). Lower structures can still have been missed. A rebuilt layer's shift of levels depends on the structure that its search ended in, which all the methods share. In 76 such layers a second search moved it by a mean 22% (0.24 eV) in r²SCAN+rVV10, and by up to 2 eV, with a change of sign. It moved 78 plain overlayers' shifts by a mean 4%, and seven of those by 0.05 to 0.5 eV.", "lowest_structure_in_r²SCAN+rVV10": "Back bonds broken in the cell: 5. Added atoms that lie beneath a neighbour, other than H on N, O or a halogen: 1. Atoms other than H, N, O, S and halogens that lie over 1.2 Å from the starting places that they best match: 1 Hf (up to 4.5 Å; 1 lifted by over 1.5 Å, and at most 2.5). Still whole: 1 of the 9 HBr. New bonds among the surface's own atoms: 3 Hf–O. These changes count from the rearranged start. Of the back bonds of the surface as it was first made it breaks fewer (4), so some may only undo that rearrangement. Formed, and still on the surface: 1 H₂O (1 bonded to an atom of the surface).", "reaction_energies_eV (negative is downhill)": [{"reaction": "HBr(g) → HBr(surface, split or whole)", "mean_from_the_starting_surface": {"r²SCAN+rVV10": -1.48, "RPBE": -0.62, "rev-vdW-DF2": -1.26, "HSE06": -1.13}, "methods_on_its_sign": "they agree", "mean_from_6_to_9_in_the_cell": {"r²SCAN+rVV10": -0.88, "RPBE": -0.03, "rev-vdW-DF2": -0.74, "HSE06": -0.48}}], "taking_off_an_atom": {"about": "The energy to take one atom of the surface into the gas, alone or with ligands from within 5 Å. PET-MAD-S ranked up to 12 unlike atoms that have enough within that reach, mostly with only their own and the nearest others, and DFT relaxed what the easiest of those left behind. That had no further search, so each value is an upper bound on its reaction's energy in this cell. A lone atom was taken from a modified site. Bonds and moves are net changes, since a like atom can drop into the hole. Only these products were tried.", "from_this_surface": [{"leaves_as": "HfBr₄(g)", "its_unpaired_electrons_in_r²SCAN+rVV10": 0, "energy_eV": {"r²SCAN+rVV10": 3.15, "RPBE": 0.12, "rev-vdW-DF2": 2.66, "HSE06": 1.6}, "methods_on_the_sign": "they agree", "bonds_cut": {"Hf–O": 2, "Hf–Br": 2}, "its_ligands": "It had 4 of its 4 ligands already.", "atoms_tried": 5, "largest_move_of_the_rest_Å": 1.01, "with_the_rest_in_its_lowest_known_form": {"about": "Another calculation reached a lower structure of the remaining atoms, by taking HfBr₄ off the surface with added HBr (9 in the cell), in another structure of that surface. Getting there from this one may take several hops, which weren't calculated.", "energy_eV": {"r²SCAN+rVV10": 2.3, "RPBE": -0.04, "rev-vdW-DF2": 1.97, "HSE06": 0.99}}}, {"leaves_as": "H₂O(g)", "its_unpaired_electrons_in_r²SCAN+rVV10": 0, "energy_eV": {"r²SCAN+rVV10": 1.01, "RPBE": -0.08, "rev-vdW-DF2": 0.84, "HSE06": 0.55}, "methods_on_the_sign": "they disagree, though the two with dispersion agree", "bonds_cut": {"Hf–O": 1, "O–H": 2}, "net_bonds_gained_by_the_rest": {"O–H": 1, "Hf–Br": -1}, "its_ligands": "It had 2 of its 2 ligands, but by the net change it left 1 of those behind, and took 1 from other atoms.", "atoms_tried": 12, "largest_move_of_the_rest_Å": 1.86}]}, "the_modified_layer": {"about": "All in r²SCAN+rVV10, as means over each group. For the surface's own atoms, two numbers are the values before and after the modification. Bonds are judged by distance. A back bond joins two of the starting surface's atoms, other than H and terminal groups, and counts as broken once it's 25% longer or another atom has gone into it. ICOHP (more negative for a stronger covalent bond, and not a bond energy) and the bond order ICOBI come from our DFT code's own, still provisional projection, and compare only between bonds of the same elements. Bader's charges are left out where their basins are in doubt. Löwdin's depend on the projection, and show only trends.", "added_atoms": [{"atoms": "4 Br, bonded to 1 Hf", "height_over_those_Å": 1.92, "Bader_charge_e": -0.63, "Löwdin_charge_e": -0.33, "Br–Hf": {"length_Å": 2.647, "range_Å": [2.48, 2.82], "ICOHP_eV": -4.14, "ICOBI": 0.79}}, {"atoms": "3 Br, bonded to 2 Hf", "height_over_those_Å": 1.94, "Bader_charge_e": -0.63, "Löwdin_charge_e": -0.26, "Br–Hf": {"length_Å": 2.795, "range_Å": [2.61, 3.08], "ICOHP_eV": -2.78, "ICOBI": 0.47}}, {"atoms": "1 Br, bonded to 2 Hf, with at least one of those over 0.6 Å above it", "height_over_those_Å": 0.08, "Bader_charge_e": -0.63, "Löwdin_charge_e": -0.21, "Br–Hf": {"length_Å": 2.738, "range_Å": [2.7, 2.77], "ICOHP_eV": -2.96, "ICOBI": 0.49}}, {"atoms": "1 Br, bonded to 1 H", "height_over_those_Å": -0.01, "Bader_charge_e": -0.17, "Löwdin_charge_e": -0.12, "Br–H": {"length_Å": 1.429, "ICOHP_eV": -6.84, "ICOBI": 0.91}}, {"atoms": "8 H, bonded to 1 O", "height_over_those_Å": 0.68, "Bader_charge_e": 0.62, "Löwdin_charge_e": 0.39, "H–O": {"length_Å": 0.983, "range_Å": [0.97, 1.02], "ICOHP_eV": -8.84, "ICOBI": 0.71}}, {"atoms": "1 H, bonded to 1 Br", "height_over_those_Å": 0.01, "Bader_charge_e": 0.17, "Löwdin_charge_e": 0.2, "H–Br": {"length_Å": 1.429, "ICOHP_eV": -6.84, "ICOBI": 0.91}}], "lowest_and_highest_added_atom_over_the_starting_top_Å": [-1.2, 3.39], "mean_distance_to_the_nearest_like_added_atom_Å": {"H": 2.53, "Br": 3.52}, "the_surface's_atoms": [{"atoms": "4 Hf, bonded to 1 Br of the added atoms", "rise_Å": -0.1, "Bader_charge_e": [2.65, 2.7], "change_of_Löwdin_charge_e": -0.02, "back_bonds_an_atom": {"before": 5.8, "kept": 5.8, "new": {"O": 0.2}}, "kept_back_bonds": {"to": "O", "length_Å": [2.106, 2.129], "ICOHP_eV": [-5.13, -4.54], "ICOBI": [0.642, 0.539]}}, {"atoms": "2 Hf, bonded to 2 Br of the added atoms", "rise_Å": 0.19, "Bader_charge_e": [2.63, 2.66], "change_of_Löwdin_charge_e": -0.07, "back_bonds_an_atom": {"before": 5.0, "kept": 5.0}, "kept_back_bonds": {"to": "O", "length_Å": [2.048, 2.115], "ICOHP_eV": [-5.78, -4.76], "ICOBI": [0.734, 0.581]}}, {"atoms": "1 lifted Hf, bonded to 4 Br of the added atoms", "rise_Å": 2.54, "Bader_charge_e": [2.65, 2.43], "change_of_Löwdin_charge_e": -0.46, "back_bonds_an_atom": {"before": 5.0, "kept": 0.0, "broken": 5.0, "new": {"O": 2.0}}}, {"atoms": "6 O, bonded to 1 H of the added atoms", "rise_Å": -0.06, "Bader_charge_e": [-1.29, -1.32], "change_of_Löwdin_charge_e": 0.0, "back_bonds_an_atom": {"before": 2.2, "kept": 2.0, "broken": 0.2, "new": {"Hf": 0.2}}, "kept_back_bonds": {"to": "Hf", "length_Å": [1.988, 2.124], "ICOHP_eV": [-6.76, -4.56], "ICOBI": [0.888, 0.531]}}, {"atoms": "1 O, bonded to 2 H of the added atoms", "rise_Å": -0.06, "Bader_charge_e": [-1.25, -1.29], "change_of_Löwdin_charge_e": 0.0, "back_bonds_an_atom": {"before": 2.0, "kept": 1.0, "broken": 1.0}, "kept_back_bonds": {"to": "Hf", "length_Å": [1.964, 2.189], "ICOHP_eV": [-7.0, -3.96], "ICOBI": [0.883, 0.454]}}], "broken_back_bonds_in_the_cell": 5, "held_by_hydrogen_bonds_alone": {"HBr": 1}}, "levels_eV": {"about": "The edges are the highest filled and lowest empty levels on the mesh, from the vacuum over the top face. The whole slab's are often states of its untreated back, so the upper half's take only levels with a third or more of their weight above about the starting slab's middle, and can jump by 1 eV or more as a level crosses that share. They are a thin slab's, which may be surface states, and aren't the bulk's ionisation energy or electron affinity.", "edges": {"r²SCAN+rVV10": {"before": {"whole_slab": [-7.71, -3.46], "upper_half": [-8.09, -3.24]}, "after": {"whole_slab": [-7.28, -3.83], "upper_half": [-7.28, -3.7]}}, "HSE06": {"before": {"whole_slab": [-8.45, -3.1], "upper_half": [-8.83, -2.92]}, "after": {"whole_slab": [-7.76, -3.47], "upper_half": [-7.76, -3.3]}}}, "rise_of_the_vacuum_level_over_the_held_atoms'_potential": {"r²SCAN+rVV10": 0.38, "RPBE": 0.42, "rev-vdW-DF2": 0.28, "HSE06": 0.37}}, "other_structures": {"others_that_r²SCAN+rVV10_relaxed_to_within_0.01_to_0.2_eV_a_cell": 1, "some_with_other_sites_or_bonds (which needn't be the next lowest)": [{"r²SCAN+rVV10_energy_above_this_one_eV_a_cell": 0.13, "added_atoms": "9 H bonded to 1 O; 8 Br bonded to 1 Hf; 1 Br bonded to 2 Hf. Broken bonds of the surface's own: 11. New ones: 7."}, {"r²SCAN+rVV10_energy_above_this_one_eV_a_cell": 0.22, "added_atoms": "9 H bonded to 1 O; 6 Br bonded to 1 Hf; 2 Br bonded to 2 Hf; 1 Br bonded to 3 Hf, with at least one of those over 0.6 Å above it. Broken bonds of the surface's own: 4. New ones: 1."}, {"r²SCAN+rVV10_energy_above_this_one_eV_a_cell": 0.37, "added_atoms": "9 H bonded to 1 O; 5 Br bonded to 2 Hf; 4 Br bonded to 1 Hf. Broken bonds of the surface's own: 6. New ones: 2."}]}, "structure": {"about": "Relaxed in r²SCAN+rVV10, in Cartesian Å, and without its 56 deepest atoms.", "cell": [[10.179, 0.0, 0.0], [0.0, 10.368, 0.0], [0.0, 0.0, 29.0]], "added": ["Br 1.94 3.42 15.42", "H 6.21 3.97 14.82", "Br 7.64 3.85 14.81", "Br 0.51 6.90 14.69", "Br 4.47 5.80 14.02", "Br 10.07 0.89 13.71", "Br 4.89 1.46 13.43", "Br 7.97 8.74 13.02", "Br 3.10 8.83 12.97", "H 7.66 1.81 12.92", "H 7.57 6.18 12.89", "H 1.89 1.10 12.75", "H 3.50 3.07 12.71", "H 0.71 9.52 12.43", "H 5.98 9.71 12.30", "Br 10.09 4.16 12.21", "H 6.67 5.31 11.86", "H 9.89 6.02 10.82"], "others": ["Hf 1.96 5.18 13.65", "O 2.91 3.72 12.24", "O 7.29 6.12 11.97", "O 7.70 1.66 11.96", "O 2.30 1.19 11.86", "O 2.31 6.17 11.85", "O 0.50 9.33 11.49", "O 5.68 4.28 11.46", "O 5.71 9.52 11.39", "Hf 9.02 0.25 11.17", "Hf 3.95 0.24 11.11", "Hf 3.98 5.28 11.02", "Hf 1.77 7.85 10.74", "Hf 6.86 7.83 10.68", "Hf 1.70 2.74 10.62", "Hf 6.68 2.84 10.57", "O 5.09 6.85 10.43", "O 0.01 6.82 10.37", "O 0.03 1.61 10.33", "O 5.08 1.64 10.24", "O 8.35 9.11 9.86", "O 3.23 9.13 9.84", "O 3.22 3.93 9.68", "O 8.19 3.83 9.61", "O 7.86 1.21 9.45", "O 2.73 1.31 9.40", "O 2.81 6.47 9.37", "O 7.75 6.58 9.28", "O 0.90 8.67 8.95", "O 0.83 3.60 8.94", "O 5.97 8.73 8.93", "O 5.85 3.58 8.77", "Hf 9.34 2.41 8.50", "Hf 9.39 7.53 8.50", "Hf 4.35 7.57 8.48", "Hf 4.29 2.35 8.39", "Hf 7.18 10.12 8.12", "Hf 2.03 10.11 8.11", "Hf 7.21 4.96 8.08", "Hf 2.07 4.97 8.04"]}, "run_times": ["r²SCAN+rVV10 relaxation of the starting surface in our DFT code, with other functionals' single points, 2 runs (96 atoms): 621 to 896 s each on 16 vCPUs (AMD EPYC).", "r²SCAN+rVV10 relaxations of a gas in our DFT code, with other functionals' single points, 3 runs (2 to 5 atoms): 159 to 800 s each on 8 vCPUs (AMD EPYC).", "relaxations with the treatment undone, on the learned potential PET-MAD-S (1.6): 49 s on 16 vCPUs (AMD EPYC 9755).", "HSE06 single points in our DFT code, from r²SCAN+rVV10's states (96 atoms): 2,019 s on 32 vCPUs (Intel Xeon).", "basin hopping on the learned potentials PET-MAD-XS and PET-MAD-S (1.6), 5 runs (114 atoms): 2,343 to 3,601 s each on 16 vCPUs (AMD EPYC, Intel Xeon).", "random changes to structures, with no calculation: 8 s on 4 vCPUs (AMD EPYC).", "relaxations with a learned potential, and not DFT, 5 runs (114 atoms): 2 to 30 s each on one shared H100.", "r²SCAN+rVV10 relaxations of a coverage's candidates in our DFT code, with other functionals' single points, 3 runs (114 atoms): 1,120 to 6,772 s each on 16 vCPUs (AMD EPYC, AMD EPYC 9755, Intel Xeon).", "r²SCAN+rVV10 relaxations of the surfaces that products leave behind, in our DFT code, with other functionals' single points (111 atoms): 3,116 s on 16 vCPUs (AMD EPYC 9755).", "HSE06 single points in our DFT code, from r²SCAN+rVV10's states (114 atoms): 143 s on one H100."]}